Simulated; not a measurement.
{"formula": "K2Sc2Bi2Se", "space_group": "I4/mmm", "property": "electric field gradients and quadrupole couplings", "method": {"name": "r²SCAN+rVV10", "program": "dft", "known_error": "In our tests on 74 crystals, 83 quadrupole couplings of various elements lay typically 10% from the measured ones, and within 25% four times in five, though small ones can be far off."}, "notes": ["The gradients are for atoms at rest. Vzz is the tensor's principal value of largest size. A coupling is the size of eQVzz/h, for the isotope's tabulated quadrupole moment Q (Stone, IAEA, INDC(NDS)-0833, 2021, and for Bi arXiv:2503.19488). The gradients are calculated with harder PAW data than usual, which can change the gradients at elements other than Bi by about a tenth.", "Spin–orbit coupling is left out, which can move the gradients at and beside Bi. In our tests it moved some heavy elements' by next to nothing, and Bi's in Bi₂Se₃ by over half."], "caution": "Some of these results are doubtful; see the notes after them.", "structure": {"cell": {"a": 5.074, "c": 17.761}, "sites": [["K", "4e", 0, 0, 0.1817], ["Sc", "4c", 0, 0.5, 0], ["Bi", "4e", 0, 0, 0.3898], ["Se", "2a", 0, 0, 0]], "relaxed_in": "r²SCAN+rVV10", "starting_structure": "a calculated one from the Alexandria database"}, "values": {"sites": {"K": {"Vzz_1e21_V_per_m2": -1.2, "asymmetry": 0.0, "isotope": "39K", "quadrupole_coupling_size_MHz": 1.74, "highest_NQR_line_MHz": 0.871}, "Sc": {"Vzz_1e21_V_per_m2": -3.94, "asymmetry": 0.86, "isotope": "45Sc", "quadrupole_coupling_size_MHz": 20.9, "highest_NQR_line_MHz": 4.13}, "Bi": {"Vzz_1e21_V_per_m2": -6.09, "asymmetry": 0.0, "Vzz_axis": "along c", "isotope": "209Bi", "quadrupole_coupling_size_MHz": 62.1, "highest_NQR_line_MHz": 10.4}, "Se": {"Vzz_1e21_V_per_m2": -0.37, "asymmetry": 0.0}}}, "ground_state": {"method": "r²SCAN+rVV10", "program": "dft", "energy_above_hull_meV_per_atom": 38, "magnetic_order": "none"}, "notes_on_the_results": {"notes": ["At Bi, a coarser mesh of k-points changes the gradient by 6%.", "By Löwdin's projections, Bi's p orbital along the axis of Vzz holds 1.42 electrons, and the two across it 1.42 each on average. These counts move charge from anions to cations, so they compare only between sites with like neighbours, and to about 0.03 electron. In our tests an imbalance of under 0.2 electron followed the gradient poorly.", "At K, Sc and Se, a coarser mesh of k-points may change the gradient by up to a quarter, or by 0.04 × 10²¹ V/m² where it is small.", "Where the asymmetry is near 1, Vzz's sign and axis say little.", "The remaining notes are on the crystal's structure and ground state.", "Spin–orbit coupling takes the ground state's density of states at the Fermi level from 0.18 to 0.11 per eV per atom."]}, "run_times": {"this_property": ["r²SCAN+rVV10 single point with electric field gradients, 2 runs (7 atoms, 800 eV cutoff): 31 s (972 k-points) and 53 s (1,728 k-points) on 16 vCPUs (Intel Xeon).", "r²SCAN+rVV10 single point (7 atoms, 392 k-points): 30 s on 4 vCPUs (Intel Xeon).", "Together these used 24 vCPU-minutes."]}}